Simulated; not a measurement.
{"formula": "Y2PdIn3", "space_group": "Pmm2", "property": "relaxed structure and formation energy", "method": {"name": "r²SCAN", "program": "dft", "known_error": "On alloys and other crystals with few anions or none in our tests, it missed measured formation enthalpies by 0.05 eV per atom and volumes by 1.5% on average. Its competing phases and elements may have used any of our builds. Put on one zero, their energies agreed within 0.13 meV per atom in nine of ten, but about one magnetic run in fifty ended in another state."}, "notes": ["A learned potential took the relaxation's first steps, and DFT finished it. No distortion of lower symmetry was looked for, except any that an order of spins or orbitals brings, so the crystal may be unstable against one.", "The hull is built from a list of measured and predicted phases of these elements, in the same method. Most of those were relaxed by a learned potential and then loosely by DFT, which in a few left the potential's cell as it was.", "In our tests the cohesive energies of 22 transition metals missed by 0.4 eV per atom on average, and a compound carries its elements' errors in proportion.", "The states at the Fermi level are averaged over about 0.1 eV.", "A label such as Y1 counts that element's sites, in the structure's order.", "The formation energy is relative to hcp Y (ferromagnetic in r²SCAN, unlike the real metal; the moments lower that metal by about 40 meV per Y atom), fcc Pd (ferromagnetic in r²SCAN, unlike the real metal; the moments lower that metal by about 10 meV per Pd atom) and tetragonal In.", "Our list of phases has no other structure of this formula, so none was compared."], "caution": "Some of these results are doubtful; see the notes after them.", "values": {"formation_energy_eV_per_atom": -0.691, "energy_above_hull_meV_per_atom": 80, "cohesive_energy_eV_per_atom": 3.95, "band_gap_eV": 0.0, "states_at_fermi_level_per_eV_per_atom": 0.52, "unenhanced_sommerfeld_coefficient_mJ_per_K2_per_mol_of_atoms": 1.22, "density_g_per_cm3": 7.27, "volume_Å3_per_atom": 23.92, "magnetic_order": "ferromagnetic", "kind_of_order_is_decided_in_this_method": false, "net_moment_μB_per_formula_unit": 0.24, "dimensions_of_bonding": 3, "is_polar": true, "nearest_neighbours_Å": {"Pd–In": 2.69, "In–In": 2.83, "Y–Pd": 3.1, "Y–In": 3.14}, "neighbours": {"Y1": "2 Pd at 3.10 Å, 10 In (4 at 3.25, 4 at 3.39 and 2 at 3.57 Å) and 2 Y at 3.61 Å", "Y2": "8 In (2 at 3.14, 4 at 3.31 and 2 at 3.42 Å), 4 Pd at 3.27 Å and 2 Y at 3.61 Å", "Pd": "3 In (1 at 2.69 and 2 at 2.71 Å) and 6 Y (2 at 3.10 and 4 at 3.27 Å)", "In1": "1 Pd at 2.69 Å, 2 In at 2.83 Å and 6 Y (4 at 3.31 and 2 at 3.57 Å)", "In2": "2 Pd at 2.71 Å, 1 In at 2.83 Å and 6 Y (2 at 3.14 and 4 at 3.25 Å)", "In3": "5 In (3 at 2.83 and 2 at 3.61 Å) and 6 Y (4 at 3.39 and 2 at 3.42 Å)"}, "shortest_distances_of_other_pairs_Å": {"Pd–Pd": 3.61}, "lowest_mixture_of_other_formulas": [{"formula": "Y3Pd2In4", "space_group": "P-6", "share_of_atoms": 0.5, "formation_energy_eV_per_atom": -0.817, "structure_is_by_analogy": true}, {"formula": "Y3PdIn5", "space_group": "P-62m", "share_of_atoms": 0.5, "formation_energy_eV_per_atom": -0.725, "structure_is_by_analogy": true}], "energy_above_that_mixture_meV_per_atom": 80}, "structure": {"cell": {"a": 3.612, "b": 4.789, "c": 8.3}, "sites": [["Y", "1a", 0, 0, 0], ["Y", "1b", 0, 0.5, 0.4598], ["Pd", "1c", 0.5, 0, 0.3041], ["In", "1c", 0.5, 0, 0.6283], ["In", "1d", 0.5, 0.5, 0.151], ["In", "1d", 0.5, 0.5, 0.8102]], "relaxed_in": "r²SCAN", "before_relaxation": {"source": "a calculated one from the Alexandria database", "space_group": "Pmm2", "cell": {"a": 3.576, "b": 4.851, "c": 8.373}, "sites": [["Y", "1a", 0, 0, 0], ["Y", "1b", 0, 0.5, 0.4614], ["Pd", "1c", 0.5, 0, 0.3036], ["In", "1c", 0.5, 0, 0.6285], ["In", "1d", 0.5, 0.5, 0.1519], ["In", "1d", 0.5, 0.5, 0.81]]}}, "notes_on_the_results": {"notes": ["The magnetic order is undecided, since the lowest states are too close to rank with confidence. DFT often gives a metal weak moments that the real one lacks, so this one's may not be real."]}, "run_times": {"relaxation_and_ground_state": ["The learned potential PET-MAD, first guess at the structure, which DFT may not use (6 atoms): 10 s on 4 vCPUs (AMD EPYC).", "r²SCAN single point, 14 runs: from 15 s (6 atoms, 256 k-points, light settings) to 2.0 min (6 atoms, 630 k-points, spin-polarised) on 4 vCPUs (Intel Xeon), summing to 9.5 min.", "r²SCAN single point (12 atoms, 128 k-points, spin-polarised, light settings): 18 s on 16 vCPUs (AMD EPYC).", "r²SCAN relaxation, 4 runs (6 atoms): from 10 s (630 k-points, 4 steps) to 27 s (630 k-points, spin-polarised, 4 steps) on 16 vCPUs (AMD EPYC), summing to 74 s.", "r²SCAN single point with band energies (6 atoms, 630 k-points, bands at 258 k-points, spin-polarised): 21 s on 16 vCPUs (AMD EPYC).", "Together these used 69 vCPU-minutes."]}}